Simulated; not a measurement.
{"formula": "Ba4Cr2US9", "space_group": "P321", "property": "a calculation that gave no result", "of": {"calculation": "a slab", "settings": {"faces": 3, "most_electrons": 3000, "hybrid_electrons": 1200, "states": true, "thickness": 12, "hybrid": true}, "face": "(1 1 -2 0)", "cut": "2 of 2"}, "method": {"name": "a slab, for the crystal as relaxed in r²SCAN+rVV10", "program": "dft"}, "notes": ["The remaining notes are on the crystal's structure and ground state.", "A partly filled 5f shell has several states in r²SCAN, and a calculation can end in one that is up to 0.1 eV per atom above the lowest, with another gap and another ranking of the magnetic orders.", "The ground state's moments on uranium are the spins alone, without the orbital moments that spin–orbit coupling brings. The real moments on uranium, and their order, may be quite different, or they may vanish.", "r²SCAN puts the filled 5f levels of uranium too high and the empty ones too low, so the real gap may be much wider than r²SCAN's.", "r²SCAN+rVV10 can choose the wrong magnetic order, or give one to a crystal that really has none."], "caution": "The crystal's structure or ground state is in some doubt; see the notes after the results.", "structure": {"cell": {"a": 11.933, "c": 9.596}, "sites": [["Ba", "3e", 0.3737, 0, 0], ["Ba", "3f", 0.3196, 0, 0.5], ["Ba", "6g", 0.0431, 0.7042, 0.2508], ["Cr", "2c", 0, 0, 0.3468], ["Cr", "2d", "1/3", "2/3", 0.1034], ["Cr", "2d", "1/3", "2/3", 0.4146], ["U", "1a", 0, 0, 0], ["U", "2d", "1/3", "2/3", 0.7542], ["S", "3f", 0.8441, 0, 0.5], ["S", "6g", 0.0166, 0.1738, 0.8062], ["S", "6g", 0.1638, 0.5177, 0.2599], ["S", "6g", 0.1773, 0.6804, 0.5637], ["S", "6g", 0.1791, 0.6877, 0.9514]], "relaxed_in": "r²SCAN+rVV10", "starting_structure": "a calculated one from the Materials Project"}, "ground_state": {"method": "r²SCAN+rVV10", "program": "dft", "energy_above_hull_meV_per_atom": 0, "magnetic_order": "antiferromagnetic"}, "notes_on_the_results": {"notes": ["The slab of (1 1 -2 0) gave no values. A run needed more time or memory than it was given.", "The remaining notes are on the crystal's structure and ground state.", "In its magnetic order, a distortion shifts atoms by up to 0.03 Å, which is averaged out in the structure that is given.", "The ground state's band edges weren't searched for again with spin–orbit coupling, so its gap with that may be too wide."]}, "run_times": {"this_calculation": ["The learned potential PET-OMat, first guess at the structure, which DFT may not use (96 atoms): 11 s on 4 vCPUs (AMD EPYC).", "The learned potential PET-OMat, screening and relaxations of candidate slabs, 4 runs: from 98 s (at most 96 atoms, 1 face) to 4.3 min (at most 200 atoms, 3 faces) on 16 vCPUs (AMD EPYC), summing to 12 min.", "r²SCAN+rVV10 single point, 13 runs (spin-polarised): from 12 min (96 atoms, 16 k-points, cell with vacuum) to 1.7 h (192 atoms, 20 k-points, cell with vacuum) on 32 vCPUs, summing to 9.1 h.", "r²SCAN+rVV10 single point, 7 runs (96 atoms, spin-polarised): from 2.8 min (4 k-points, cell with vacuum) to 33 min (18 k-points) on 16 vCPUs, summing to 62 min.", "r²SCAN+rVV10 relaxation in a fixed cell, 5 runs (spin-polarised, cell with vacuum): from 5.5 min (96 atoms, 9 k-points, 2 steps) to 31 min (288 atoms, 4 k-points, 5 steps) on 32 vCPUs (Intel Xeon), summing to 88 min.", "r²SCAN+rVV10 relaxation in a fixed cell, 3 runs (96 atoms, 4 k-points, spin-polarised, cell with vacuum): from 4.3 min to 7.1 min (both of those: 6 steps) on 16 vCPUs, summing to 16 min.", "r²SCAN+rVV10 single point with band energies, 3 runs (spin-polarised, cell with vacuum): from 23 min (192 atoms, 4 k-points, bands at 14 k-points) to 43 min (288 atoms, 4 k-points, bands at 8 k-points) on 32 vCPUs (Intel Xeon), summing to 94 min.", "r²SCAN+rVV10 single point with band energies, 2 runs (96 atoms, bands at 1 k-point, spin-polarised): 45 s (3 k-points) and 2.0 min (12 k-points) on 16 vCPUs (AMD EPYC).", "r²SCAN+rVV10 single point, out of memory (288 atoms, 9 k-points, spin-polarised, cell with vacuum): 22 s on 16 vCPUs (Intel Xeon).", "HSE06 single point with band energies, 2 runs (96 atoms, 3 k-points, bands at 1 k-point, spin-polarised): 1.7 to 5.0 h each on 32 vCPUs (Intel Xeon).", "PBEsol+U single point, with its SCF unconverged, 2 runs (96 atoms, 3 k-points, spin-polarised): 23 to 30 min each on 16 vCPUs (AMD EPYC).", "PBEsol+U single point (96 atoms, 3 k-points, spin-polarised): 16 min on 32 vCPUs (Intel Xeon).", "PBEsol+U single point (96 atoms, 3 k-points, spin-polarised): 3.0 min on 16 vCPUs (AMD EPYC).", "PBEsol+U search for the lowest filling of the orbitals (96 atoms, 3 k-points, spin-polarised, light settings): 51 min on 16 vCPUs (AMD EPYC).", "HSE06 single point, out of memory (96 atoms, 4 k-points, spin-polarised, cell with vacuum): 42 s on 32 vCPUs (Intel Xeon).", "HSE06 single point, out of memory (96 atoms, 4 k-points, spin-polarised, cell with vacuum): 14 s on 16 vCPUs (AMD EPYC).", "HSE06 single point, with its SCF unconverged (96 atoms, 4 k-points, spin-polarised, cell with vacuum): 99 min on 32 vCPUs (Intel Xeon).", "Together these used 717 vCPU-hours."]}}